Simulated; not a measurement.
{"formula": "Ca5Pd2In", "space_group": "I4/mcm", "property": "plasma frequency and Fermi velocity", "method": {"name": "r²SCAN", "program": "The DFT code and BoltzTraP2 26.3.1", "known_error": "In our tests on 28 metals, its plasma frequencies missed the measured ones by 13% in the median and were mostly too high, most of all in the magnets Fe and FeSn, at 1.7 and 2.6 times the measured."}, "notes": ["BoltzTraP2 interpolated the bands from 6517 irreducible k-points. The sums over the Fermi surface are at 300 K, without spin–orbit coupling. The plasma frequency is Drude's, unscreened. All electrons are taken to have one mean free path λ, which isn't calculated. Correlations that make electrons heavier are left out."], "values": {"plasma_frequency_eV": 2.04, "rms_fermi_velocity_1e5_m_per_s": 4.17, "resistivity_times_mean_free_path_1e-16_ohm_m2": 52.2, "lowest_plasma_frequency_eV": 1.99, "highest_plasma_frequency_eV": 2.07, "resistivity_times_mean_free_path_along_best_axis_1e-16_ohm_m2": 50.5, "resistivity_times_mean_free_path_along_worst_axis_1e-16_ohm_m2": 55.9}, "structure": {"cell": {"a": 7.904, "c": 14.469}, "sites": [["Ca", "4c", 0, 0, 0], ["Ca", "16l", 0.1694, 0.6694, 0.1363], ["Pd", "8h", 0.3762, 0.8762, 0], ["In", "4a", 0, 0, 0.25]], "relaxed_in": "r²SCAN", "starting_structure": "a calculated one from the Alexandria database"}, "ground_state": {"method": "r²SCAN", "program": "dft", "energy_above_hull_meV_per_atom": 0, "magnetic_order": "none"}, "notes_on_the_results": {"notes": ["The plasma frequency is 2.07 eV in the ab plane and 1.99 along c, with a root mean square of 2.04. On their own k-mesh, these sums have 0.26 states per eV and atom at the Fermi level.", "The resistivity times λ is 50.5 × 10⁻¹⁶ Ω m² in the ab plane and 55.9 along c, with a harmonic mean of 52.2."]}, "run_times": {"this_property": ["r²SCAN single point with band energies, 20 runs (16 atoms, 5×5×5 k-mesh): from 10 s (bands at 27 k-points) to 82 s (bands at 1,086 k-points) on 16 vCPUs (AMD EPYC), summing to 16 min.", "BoltzTraP2, band interpolation and Boltzmann transport, 6 runs (16 atoms, 8 bands): from 2 s (27 irreducible k-points) to 44 s (2,266 irreducible k-points) on 4 vCPUs (AMD EPYC), summing to 65 s.", "BoltzTraP2, band interpolation and Boltzmann transport (16 atoms, 8 bands, 6,517 irreducible k-points): 4.5 min on 32 vCPUs (AMD EPYC).", "Together these used 6.7 vCPU-hours."]}}